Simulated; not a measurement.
{"formula": "CdGeAs2", "space_group": "I-42d", "property": "sound speeds, the Debye temperature, and rough estimates of the thermal conductivity", "method": {"name": "Christoffel's equation for sound, starting from the crystal as relaxed in rVV10", "program": "VASP 6.6.1", "run_in": "rVV10", "by_quantity": ["Debye temperature, longitudinal speed of sound, transverse speed of sound: rVV10, from the elastic constants"], "in_general": "The elastic constants, from strained cells in the ground state's own method, give the speeds and the Debye temperature. Cahill's model gives the conductivity of a glass, and Slack's formula a rough one for the crystal, with no scattering calculated and the anharmonicity guessed from Poisson's ratio. In our test on 51 measured crystals, with r²SCAN's elastic constants, Slack's was typically off by a factor of 2.6, either way. The ground state's own program gives the stresses. Our own scripts fit the elastic constants to them, and apply the published formulas."}, "structure": {"cell": {"a": 6.093, "c": 11.543}, "sites": [["Cd", "4a", 0, 0, 0], ["Ge", "4b", 0, 0, 0.5], ["As", "8d", 0.2754, 0.25, 0.125]], "relaxed_in": "rVV10", "starting_structure": "a calculated one from the Materials Project"}, "values": {"longitudinal_sound_speed_of_a_polycrystal_in_km/s": 4.03, "shear_sound_speed_of_a_polycrystal_in_km/s": 2.18, "Debye_mean_of_the_sound_speeds_in_km/s": 2.41, "highest_sound_speed_in_any_direction_in_km/s": 4.3, "lowest_sound_speed_in_any_direction_in_km/s": 1.7, "acoustic_impedance_of_a_polycrystal_in_MRayl": 20.9, "Debye_temperature_from_the_elastic_constants_in_K": 240, "least_lattice_thermal_conductivity_at_300_K_by_Cahill's_model_in_W/(m_K)": 0.5, "lattice_thermal_conductivity_at_300_K_by_Slack's_formula_in_W/(m_K)": 3.0}, "notes_on_the_results": {"notes": ["Sound, from the elastic constants by VASP's rVV10: in a polycrystal 4.03 km/s lengthwise and 2.18 in shear, from a bulk modulus of 51.2 GPa, a shear modulus of 24.8 GPa and a density of 5.19 g/cm³. Its acoustic impedance is 20.9 MRayl.", "The three waves' speeds in km/s are 3.81, 2.56 and 2.49 along a; 3.59, 2.56 and 2.56 along c. Over all directions they range from 1.70 to 4.30.", "Debye temperature: 240 K, from a mean speed of 2.41 km/s, which is over the single crystal's directions and weights the slowest waves most.", "Cahill's model gives 0.50 W/(m K) at 300 K for the conductivity that its lattice would have as a glass, which is roughly the least that it could have.", "Slack's formula gives 3 W/(m K) at 300 K, for 8 atoms in the primitive cell and a Grüneisen parameter of 1.72, which is only guessed from Poisson's ratio, 0.29. No scattering of phonons was calculated."]}, "run_times": {"this_calculation": ["The learned potential PET-OMat, finite-difference Hessian to precondition DFT's relaxation, 4 runs (8 atoms): 11 to 13 s each on 4 vCPUs (AMD EPYC), summing to 47 s.", "VASP, rVV10 relaxation in a fixed cell for the elastic constants, 4 runs (8 atoms, 11×11×11 k-mesh, 3 steps): 9.3 to 37 min each on 16 vCPUs (AMD EPYC), summing to 1.7 h.", "Together these used 27 vCPU-hours."]}}